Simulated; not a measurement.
{"formula": "CsPdTc2O8", "space_group": "C2/m", "property": "magnetic ground state among collinear orders", "method": {"name": "r²SCAN", "program": "dft", "known_error": "On insulators without a U in our tests, it told rightly whether a magnet has a net moment or is an antiferromagnet in 124 of 135, missed measured ordered moments by 0.4 μB on average, and gave an order to 9 of 22 that really have none. Its competing phases and elements may have used any of our builds. Put on one zero, their energies agreed within 0.13 meV per atom in nine of ten, but about one magnetic run in fifty ended in another state."}, "notes": ["The moments are spins alone, and a site's is that within a sphere whose radius is about 0.4 of its atom's shortest bond."], "caution": "Some of these results are doubtful; see the notes after them.", "structure": {"cell": {"a": 8.609, "b": 6.208, "c": 8.425, "beta": 100.83}, "sites": [["Cs", "2a", 0, 0, 0], ["Pd", "2c", 0, 0, 0.5], ["Tc", "4i", 0.3986, 0, 0.7012], ["O", "4i", 0.2447, 0, 0.5344], ["O", "4i", 0.3275, 0, 0.8784], ["O", "8j", -0.0118, 0.272, 0.308]], "relaxed_in": "r²SCAN", "starting_structure": "a calculated one from the Alexandria database"}, "values": {"magnetic_order": "ferromagnetic", "kind_of_order_is_decided_in_this_method": false, "net_moment_μB_per_formula_unit": 1.0, "magnetisation_T": 0.053, "site_moments_μB": {"Pd": 0.65}, "list_of_orders": [{"order": "spins opposed in none of the Pd–Pd pairs at 5.31 Å and all at 8.43 Å", "energy_meV_per_magnetic_atom": 0.0}, {"order": "parallel spins", "energy_meV_per_magnetic_atom": 0}, {"order": "spins opposed in half of the Pd–Pd pairs at 5.31 Å and all at 8.43 Å", "energy_meV_per_magnetic_atom": 0.5}, {"order": "spins opposed in half of the Pd–Pd pairs at 5.31 Å and none at 8.43 Å", "energy_meV_per_magnetic_atom": 0.6}, {"order": "spins opposed in all of the Pd–Pd pairs at 5.31 Å and half at 8.43 Å", "energy_meV_per_magnetic_atom": 4.4}]}, "ground_state": {"method": "r²SCAN", "program": "dft", "energy_above_hull_meV_per_atom": 52}, "notes_on_the_results": {"notes": ["By their coarse meshes of k-points, the list's energies can be several meV off.", "The magnetic order is undecided, since the lowest states are too close to rank with confidence. One of them has opposed spins and no net moment, and the values are for another.", "This is the lowest state found from eight collinear starts. The list's distances and energies, per Pd, are from rougher runs with fewer k-points, on the structure relaxed from parallel spins. The gap depends on the order: in r²SCAN and on the same k-points, another state, with opposed spins and no net moment, has a gap that is 0.17 eV wider. The list leaves out further states, from +4.8 up.", "Without a U, the gap in r²SCAN of a compound with moments on an open d shell can be several times too narrow."]}}